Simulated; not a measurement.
{"formula": "TaW3Mo8", "space_group": "Cmmm", "property": "relaxed structure and formation energy", "method": {"name": "r²SCAN", "program": "dft", "known_error": "On alloys and other crystals with few anions or none in our tests, it missed measured formation enthalpies by 0.05 eV per atom and volumes by 1.5% on average. Its competing phases and elements may have used any of our builds. Put on one zero, their energies agreed within 0.13 meV per atom in nine of ten, but about one magnetic run in fifty ended in another state."}, "notes": ["A learned potential took the relaxation's first steps, and DFT finished it. No distortion of lower symmetry was looked for, except any that an order of spins or orbitals brings, so the crystal may be unstable against one.", "The values with spin–orbit coupling rest on a further run, with no atom moved. All the others leave it out.", "The hull is built from a list of measured and predicted phases of these elements, in the same method. Most of those were relaxed by a learned potential and then loosely by DFT, which in a few left the potential's cell as it was.", "In our tests the cohesive energies of 22 transition metals missed by 0.4 eV per atom on average, and a compound carries its elements' errors in proportion.", "The states at the Fermi level are averaged over about 0.1 eV.", "A label such as W1 counts that element's sites, in the structure's order.", "The formation energy is relative to bcc Ta, bcc W and bcc Mo."], "structure": {"cell": {"a": 4.475, "b": 9.506, "c": 8.959}, "sites": [["Ta", "2a", 0, 0, 0], ["W", "2d", 0, 0, 0.5], ["W", "4j", 0, 0.3333, 0.5], ["Mo", "4i", 0, 0.3309, 0], ["Mo", "4l", 0, 0.5, 0.2499], ["Mo", "8n", 0, 0.1674, 0.2525]], "relaxed_in": "r²SCAN", "before_relaxation": {"source": "a calculated one from the Alexandria database", "space_group": "Cmmm", "cell": {"a": 4.496, "b": 9.525, "c": 9.011}, "sites": [["Ta", "2a", 0, 0, 0], ["W", "2d", 0, 0, 0.5], ["W", "4j", 0, 0.3333, 0.5], ["Mo", "4i", 0, 0.3312, 0], ["Mo", "4l", 0, 0.5, 0.2497], ["Mo", "8n", 0, 0.1673, 0.2522]]}}, "values": {"formation_energy_eV_per_atom": -0.043, "energy_above_hull_meV_per_atom": 11, "cohesive_energy_eV_per_atom": 6.45, "band_gap_eV": 0.0, "states_at_fermi_level_per_eV_per_atom": 0.46, "unenhanced_sommerfeld_coefficient_mJ_per_K2_per_mol_of_atoms": 1.08, "density_g_per_cm3": 13.07, "volume_Å3_per_atom": 15.88, "magnetic_order": "none", "formation_energy_with_spin_orbit_eV_per_atom": -0.041, "band_gap_with_spin_orbit_eV": 0.0, "states_at_fermi_level_with_spin_orbit_per_eV_per_atom": 0.45, "dimensions_of_bonding": 3, "is_polar": false, "nearest_neighbours_Å": {"Mo–Mo": 2.72, "W–Mo": 2.72, "Ta–Mo": 2.76}, "neighbours": {"Ta": "14 Mo (8 at 2.76 to 2.77 and 6 at 3.15 to 3.17 Å)", "W1": "8 Mo (4 at 2.73 and 4 at 3.17 Å) and 6 W (4 at 2.74 and 2 at 3.17 Å)", "W2": "8 Mo (2 at 2.72, 2 at 2.74 and 4 at 3.15 Å) and 6 W (4 at 2.74 and 2 at 3.17 Å)", "Mo1": "11 Mo (6 at 2.72 to 2.76 and 5 at 3.18 to 3.21 Å) and 3 Ta (2 at 2.76 and 1 at 3.15 Å)", "Mo2": "4 W (2 at 2.74 and 2 at 3.17 Å), 8 Mo (4 at 2.75, 2 at 2.76 and 2 at 3.16 Å) and 2 Ta at 3.17 Å", "Mo3": "4 W (1 at 2.72, 1 at 2.73 and 2 at 3.15 Å), 9 Mo (5 at 2.73 to 2.75 and 4 at 3.16 to 3.18 Å) and 1 Ta at 2.77 Å"}, "lowest_mixture_of_other_formulas": [{"formula": "TaW5Mo6", "space_group": "Immm", "share_of_atoms": 0.6, "formation_energy_eV_per_atom": -0.059, "structure_is_from": "Alexandria"}, {"formula": "TaMo15", "space_group": "Pm-3m", "share_of_atoms": 0.305, "formation_energy_eV_per_atom": -0.037, "structure_is_by_analogy": true}, {"formula": "Ta3Mo17", "space_group": "C2/m", "share_of_atoms": 0.095, "formation_energy_eV_per_atom": -0.086, "structure_is_from": "our own calculations"}], "energy_above_that_mixture_meV_per_atom": 11}, "notes_on_the_results": {"notes": ["Another structure of this formula, one built by analogy with a form of TaNb₃Mo₈, in space group Immm, lies 9 meV per atom below the crystal. That structure has a formation energy of −0.053 eV per atom and 15.9 Å³ per atom, and is listed with 12 atoms in its primitive cell. On its own mesh of k-points, that structure's gap is zero in r²SCAN.", "The relaxed crystal is itself among the listed phases, one from Alexandria.", "No lower state came from starting with parallel spins."]}, "run_times": {"relaxation_and_ground_state": ["The learned potential PET-MAD, first guess at the structure, which DFT may not use (12 atoms): 12 s on 4 vCPUs (AMD EPYC).", "r²SCAN single point, 4 runs (12 atoms): from 14 s (180 k-points, light settings) to 33 s (180 k-points, spin-polarised, light settings) on 4 vCPUs (Intel Xeon), summing to 1.7 min.", "r²SCAN single point (12 atoms, 540 k-points): 23 s on 16 vCPUs (Intel Xeon).", "r²SCAN relaxation, 2 runs (12 atoms): 14 s (240 k-points, 7 steps) and 39 s (540 k-points, 6 steps) on 16 vCPUs (Intel Xeon).", "r²SCAN single point with band energies (12 atoms, 240 k-points, bands at 222 k-points): 10 s on 16 vCPUs (AMD EPYC).", "r²SCAN single point with density of states (12 atoms, 108 k-points, 864-point k-mesh for the density of states): 12 s on 16 vCPUs (Intel Xeon).", "r²SCAN+SOC single point with density of states (12 atoms, 108 k-points, 864-point k-mesh for the density of states): 22 s on 16 vCPUs (AMD EPYC).", "Together these used 40 vCPU-minutes."]}}